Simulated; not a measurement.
{"formula": "GeH3Cl", "space_group": "Cmc2_1", "property": "electric field gradients and quadrupole couplings", "method": {"name": "r²SCAN+rVV10", "program": "dft", "known_error": "In our tests on 74 crystals, 83 quadrupole couplings of various elements lay typically 10% from the measured ones, and within 25% four times in five, though small ones can be far off."}, "notes": ["The gradients are for atoms at rest. Vzz is the tensor's principal value of largest size. A coupling is the size of eQVzz/h, for the isotope's tabulated quadrupole moment Q (Stone, IAEA, INDC(NDS)-0833, 2021). A site's number counts its element's sites in the structure's order.", "Our tests had no ²H.", "The remaining notes are on the crystal's structure and ground state.", "In a crystal of molecules, the gap in r²SCAN+rVV10 was typically 35 to 45% narrower than by G₀W₀ in our tests."], "structure": {"cell": {"a": 6.935, "b": 5.477, "c": 8.215}, "sites": [["Ge", "4a", 0, 0.0574, 0], ["H", "4a", 0, 0.1857, 0.4123], ["H", "8b", 0.1834, 0.1149, 0.0923], ["Cl", "4a", 0, 0.3284, 0.8001]], "relaxed_in": "r²SCAN+rVV10", "starting_structure": "a calculated one from the Materials Project"}, "values": {"sites": {"Ge": {"Vzz_1e21_V_per_m2": 27.9, "asymmetry": 0.01, "isotope": "73Ge", "quadrupole_coupling_size_MHz": 132, "highest_NQR_line_MHz": 22.1}, "H1": {"Vzz_1e21_V_per_m2": 1.3, "asymmetry": 0.04, "isotope": "2H", "quadrupole_coupling_size_MHz": 0.09, "highest_NQR_line_MHz": 0.068}, "H2": {"Vzz_1e21_V_per_m2": 1.31, "asymmetry": 0.03, "isotope": "2H", "quadrupole_coupling_size_MHz": 0.09, "highest_NQR_line_MHz": 0.068}, "Cl": {"Vzz_1e21_V_per_m2": 19.6, "asymmetry": 0.12, "Vzz_axis": "towards a neighbouring Ge", "isotope": "35Cl", "quadrupole_coupling_size_MHz": 38.6, "highest_NQR_line_MHz": 19.4}}}, "ground_state": {"method": "r²SCAN+rVV10", "program": "dft", "energy_above_hull_meV_per_atom": 46, "magnetic_order": "none"}, "notes_on_the_results": {"notes": ["Among the atoms of Cl, Vzz lies along 2 different directions.", "By Löwdin's projections, Cl's p orbital along the axis of Vzz holds 1.57 electrons, and the two across it 1.93 each on average. These counts move charge from anions to cations, so they compare only between sites with like neighbours, and to about 0.03 electron. In our tests such counts followed large changes of a gradient, but not always those of about 10%."]}, "run_times": {"this_property": ["r²SCAN+rVV10 single point with electric field gradients (10 atoms, 288 k-points): 11 s on 4 vCPUs (AMD EPYC).", "r²SCAN+rVV10 single point (10 atoms, 288 k-points): 17 s on 4 vCPUs (AMD EPYC).", "Together these used 1.9 vCPU-minutes."]}}